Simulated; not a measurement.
{"formula": "Ba3YB9O18", "space_group": "P6_3/m", "property": "vacancy", "of": {"defect": "Y vacancy", "charge": 0}, "method": {"name": "r²SCAN supercell, relaxed in a fixed cell", "program": "dft", "known_error": "In 25 pure metals the vacancy's energy was 0.3 eV from the measured one on average and up to 1.1 eV off, and five vacancies other than O's in compounds with a gap were 0.2 to 1.1 eV too low; no alloy or metallic compound was checked, and of magnetic compounds only two oxides, whose O vacancies were 0.3 and 0.9 eV too high."}, "notes": ["Only the neutral defect was calculated, though in a crystal with a gap a charged one may cost less.", "The remaining notes are on the crystal's structure and ground state.", "The gap in r²SCAN is typically 20 to 30% too narrow, by our tests."], "values": {"formation_energy_with_its_atom_put_in_its_element_eV": null, "element_as": null, "change_of_net_moment_muB": null}, "structure": {"cell": {"a": 7.215, "c": 16.859}, "sites": [["Ba", "2a", 0, 0, 0.25], ["Ba", "4f", "1/3", "2/3", 0.1303], ["Y", "2b", 0, 0, 0], ["B", "6h", 0.4951, 0.1165, 0.25], ["B", "12i", 0.1647, 0.4495, 0.5824], ["O", "6h", 0.0814, 0.4143, 0.25], ["O", "6h", 0.458, 0.2905, 0.25], ["O", "12i", 0.0042, 0.2495, 0.5828], ["O", "12i", 0.1234, 0.62, 0.5816]], "relaxed_in": "r²SCAN", "starting_structure": "a measured one from the Crystallography Open Database"}, "ground_state": {"method": "r²SCAN", "program": "dft", "energy_above_hull_meV_per_atom": 8, "magnetic_order": "none"}, "notes_on_the_results": {"notes": ["Its energy isn't settled. Of the 147 atoms over 5.0 Å away, it moves 3 by more than the 0.5 Å that is allowed. The largest such move is O's 1.58 Å, so the supercell may be too small for it, or the crystal unstable. In a supercell of 186 atoms that repeats every 12.5 Å, the calculation gave 16.30 eV for the vacancy, against hcp Y (space group P6_3/mmc, ferromagnetic in r²SCAN, unlike the real metal; the moments lower that metal by about 40 meV per Y atom). The vacancy is set against the supercell relaxed without it, which lies 0.11 eV under the undistorted crystal. The cell's net moment changed by 1.00 μB. A lone vacancy's energy in this crystal may be very different, so nothing here counts as a value. A learned potential (PET-OMat) gave DFT its first guess. Three further starting structures for DFT had a new bond between two of the vacancy's anions, or one anion moved into the empty site. One of the second kind gave the lowest form. Its lead over the other forms may include the crystal's own gain."]}, "run_times": {"this_property": ["Choice of a supercell: 1 s on 16 vCPUs (Intel Xeon).", "The learned potential PET-OMat, relaxations of a supercell with a vacancy (185 atoms, 1 defect position): 4.6 min on 16 vCPUs (Intel Xeon).", "r²SCAN relaxation in a fixed cell, 11 runs (2×2×2 k-mesh): from 83 s (185 atoms, 6 steps) to 15 min (185 atoms, spin-polarised, 15 steps) on 16 vCPUs, summing to 68 min.", "r²SCAN single point, 21 runs: from 17 s (62 atoms, 24 k-points) to 14 min (185 atoms, 2×2×2 k-mesh, spin-polarised) on 16 vCPUs, summing to 1.8 h.", "Together these used 48 vCPU-hours.", "Its runs, timed or not, include those on the perfect crystal, but not any shared ones behind its element's energy."]}}